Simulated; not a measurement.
{"formula": "BaLa2Ir", "space_group": "R-3m", "property": "plasma frequency and Fermi velocity", "method": {"name": "r²SCAN", "program": "The DFT code and BoltzTraP2 26.3.1", "known_error": "In our tests on 28 metals, its plasma frequencies missed the measured ones by 13% in the median and were mostly too high, most of all in the magnets Fe and FeSn, at 1.7 and 2.6 times the measured."}, "notes": ["BoltzTraP2 interpolated the bands from 1260 irreducible k-points. The sums over the Fermi surface are at 300 K, without spin–orbit coupling. The plasma frequency is Drude's, unscreened. All electrons are taken to have one mean free path λ, which isn't calculated. Correlations that make electrons heavier are left out.", "These are the figures of the magnetic order that is given, and can change much with that order."], "caution": "The crystal's structure or ground state is in some doubt; see the notes after the results.", "structure": {"cell": {"a": 4.291, "c": 31.184}, "sites": [["Ba", "3a", 0, 0, 0], ["La", "6c", 0, 0, 0.2139], ["Ir", "3b", 0, 0, 0.5]], "relaxed_in": "r²SCAN", "starting_structure": "a calculated one from the Alexandria database"}, "values": {"plasma_frequency_eV": 2.22, "rms_fermi_velocity_1e5_m_per_s": 3.46, "resistivity_times_mean_free_path_1e-16_ohm_m2": 36.6, "lowest_plasma_frequency_eV": 1.82, "highest_plasma_frequency_eV": 2.39, "resistivity_times_mean_free_path_along_best_axis_1e-16_ohm_m2": 32.5, "resistivity_times_mean_free_path_along_worst_axis_1e-16_ohm_m2": 48.8}, "ground_state": {"method": "r²SCAN", "program": "dft", "energy_above_hull_meV_per_atom": 28, "magnetic_order": "antiferromagnetic"}, "notes_on_the_results": {"notes": ["The plasma frequency is 2.39 eV in the ab plane and 1.82 along c, with a root mean square of 2.22. On their own k-mesh, these sums have 0.65 states per eV and atom at the Fermi level.", "The resistivity times λ is 32.5 × 10⁻¹⁶ Ω m² in the ab plane and 48.8 along c, with a harmonic mean of 36.6.", "The remaining notes are on the crystal's structure and ground state.", "Another structure of this formula, one from Alexandria in space group R3m, lies 20 meV per atom below the crystal.", "DFT often gives a metal weak moments that the real one lacks, so this one's may not be real."]}, "run_times": {"this_property": ["r²SCAN single point with band energies, 10 runs (8 atoms, 968 k-points, spin-polarised): from 1.8 min (bands at 32 k-points) to 5.1 min (bands at 630 k-points) on 16 vCPUs, summing to 27 min.", "BoltzTraP2, band interpolation and Boltzmann transport, 5 runs (8 atoms): from 4 s (14 bands, 32 irreducible k-points) to 17 s (18 bands, 1,260 irreducible k-points) on 4 vCPUs (AMD EPYC), summing to 37 s.", "Together these used 7.2 vCPU-hours."]}}